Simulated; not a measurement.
{"series": "Core levels after adsorption of the compounds MCp2 on bare Ir(111)", "what_changes": "the central atom M", "about": "These values are gathered from the members' own records, and the series may have further members that aren't given here. A pair of members is compared in the methods that have both. The methods disagree on it if two put it in opposite orders, each by more than any stated margin, and it's otherwise too close to tell if one is within that margin. Signs are counted likewise. A percentage is null where the mean size is within the margin. Agreement between methods doesn't show that they're right.", "quantities": [{"quantity": "shift of the named atom's line from the free molecule's, in eV", "methods_and_checks": ["Plane-wave PAW DFT in VASP 6.6.1, as the difference of total energies with and without a core hole, corrected on a surface for the hole's periodic images. Each functional takes the same structure, which r²SCAN+rVV10 in our DFT code relaxed, mostly from a learned potential's proposal. Each element's binding energies are tied to one measured line, so the functionals' agreement on their size shows little, and it's their changes between members that test them. The runs have a frozen core, and on our test molecules r²SCAN's 2p shifts of Al, Si, P and S were on average 6 to 7% larger than all-electron PySCF's, by up to 0.6 eV, and some metals' were off by as large a share or more. A small shift whose initial- and final-state parts nearly cancel can be off by a larger one. A member with unlike atoms of an element gives the sort that its note names. Unless the quantity names an element, that atom can be of another element from one member to the next, as the one that binds comes first. Outside metals each face has its own zero, its vacuum level, so a change of binding energy between faces includes that of their potentials, and spectra wouldn't show it as it stands. Members can differ in their site and coverage, and their own records have the known errors."], "members": [{"member": "MgCp2", "note": "2p3/2 of Mg in MgCp2, bonded to 4 C, and to 3 Ir of the surface; counted from free MgCp2's Mg bonded to 10 C; its own record has a doubt; its sort is unchecked against measurements", "r²SCAN": -0.68, "RPBE": -0.8, "PBEsol": -0.63}, {"member": "RuCp2", "note": "3d5/2 of Ru in RuCp2, bonded to 6 C, and to 4 Ir of the surface; counted from free RuCp2's Ru bonded to 10 C; its own record has a doubt; its sort is unchecked against measurements", "r²SCAN": -0.27, "RPBE": -0.41, "PBEsol": -0.19}], "agreement": {"margin": 0.1, "all methods": {"on_each_member's_sign": {"agree": 2, "disagree": 0}, "on_each_pair's_order": {"agree": 1, "disagree": 0}}, "RPBE against r²SCAN": {"on_each_member's_sign": {"agree": 2, "disagree": 0}, "on_each_pair's_order": {"agree": 1, "disagree": 0}, "mean_difference": -0.13, "mean_absolute_difference_as_percent_of_the_mean_size": 27.4, "mean_absolute_difference_in_changes_between_members_as_percent_of_their_mean_size": 4.9}, "PBEsol against r²SCAN": {"on_each_member's_sign": {"agree": 2, "disagree": 0}, "on_each_pair's_order": {"agree": 1, "disagree": 0}, "mean_difference": 0.065, "mean_absolute_difference_as_percent_of_the_mean_size": 13.7, "mean_absolute_difference_in_changes_between_members_as_percent_of_their_mean_size": 7.3}}}, {"quantity": "C 1s binding energy from the Fermi level, in eV", "methods_and_checks": ["Plane-wave PAW DFT in VASP 6.6.1, as the difference of total energies with and without a core hole, corrected on a surface for the hole's periodic images. Each functional takes the same structure, which r²SCAN+rVV10 in our DFT code relaxed, mostly from a learned potential's proposal. Each element's binding energies are tied to one measured line, so the functionals' agreement on their size shows little, and it's their changes between members that test them. The runs have a frozen core, and on our test molecules r²SCAN's 2p shifts of Al, Si, P and S were on average 6 to 7% larger than all-electron PySCF's, by up to 0.6 eV, and some metals' were off by as large a share or more. A small shift whose initial- and final-state parts nearly cancel can be off by a larger one. A member with unlike atoms of an element gives the sort that its note names. Unless the quantity names an element, that atom can be of another element from one member to the next, as the one that binds comes first. Outside metals each face has its own zero, its vacuum level, so a change of binding energy between faces includes that of their potentials, and spectra wouldn't show it as it stands. Members can differ in their site and coverage, and their own records have the known errors."], "members": [{"member": "MgCp2", "note": "1s of C in MgCp2, bonded to H and 2 C, and to Ir of the surface; its own record has a doubt; its sort is unchecked against measurements", "r²SCAN": 283.94, "RPBE": 284.0, "PBEsol": 284.07}, {"member": "CoCp2", "note": "1s of C in CoCp2, bonded to H and 2 C, and to Ir of the surface; its own record has a doubt; its sort is unchecked against measurements", "r²SCAN": 283.62, "RPBE": 283.71, "PBEsol": 283.82}, {"member": "RuCp2", "note": "1s of C in RuCp2, bonded to H and 2 C, and to Ir of the surface; the mean of 3 at 283.64 and 1 at 284.18 in r²SCAN; its own record has a doubt; its sort is unchecked against measurements", "r²SCAN": 283.77, "RPBE": 283.84, "PBEsol": 283.94}], "agreement": {"margin": 0.1, "all methods": {"on_each_member's_sign": {"agree": 3, "disagree": 0}, "on_each_pair's_order": {"agree": 3, "disagree": 0}}, "RPBE against r²SCAN": {"on_each_member's_sign": {"agree": 3, "disagree": 0}, "on_each_pair's_order": {"agree": 3, "disagree": 0}, "mean_difference": 0.0733, "mean_absolute_difference_as_percent_of_the_mean_size": 0.0, "mean_absolute_difference_in_changes_between_members_as_percent_of_their_mean_size": 9.4}, "PBEsol against r²SCAN": {"on_each_member's_sign": {"agree": 3, "disagree": 0}, "on_each_pair's_order": {"agree": 3, "disagree": 0}, "mean_difference": 0.167, "mean_absolute_difference_as_percent_of_the_mean_size": 0.1, "mean_absolute_difference_in_changes_between_members_as_percent_of_their_mean_size": 21.9}}}, {"quantity": "shift from the substrate's own line, of a surface atom that the species has changed, in eV", "methods_and_checks": ["Plane-wave PAW DFT in VASP 6.6.1, as the difference of total energies with and without a core hole, corrected on a surface for the hole's periodic images. Each functional takes the same structure, which r²SCAN+rVV10 in our DFT code relaxed, mostly from a learned potential's proposal. Each element's binding energies are tied to one measured line, so the functionals' agreement on their size shows little, and it's their changes between members that test them. The runs have a frozen core, and on our test molecules r²SCAN's 2p shifts of Al, Si, P and S were on average 6 to 7% larger than all-electron PySCF's, by up to 0.6 eV, and some metals' were off by as large a share or more. A small shift whose initial- and final-state parts nearly cancel can be off by a larger one. A member with unlike atoms of an element gives the sort that its note names. Unless the quantity names an element, that atom can be of another element from one member to the next, as the one that binds comes first. Outside metals each face has its own zero, its vacuum level, so a change of binding energy between faces includes that of their potentials, and spectra wouldn't show it as it stands. Members can differ in their site and coverage, and their own records have the known errors."], "members": [{"member": "MgCp2", "note": "4f7/2 of surface Ir bonded to 9 Ir, and to C of the species; its own record has a doubt; its sort is unchecked against measurements", "r²SCAN": -0.3, "RPBE": -0.29, "PBEsol": -0.29}, {"member": "CoCp2", "note": "4f7/2 of surface Ir bonded to 9 Ir, and to C of the species; its own record has a doubt; its sort is unchecked against measurements", "r²SCAN": -0.38, "RPBE": -0.36, "PBEsol": -0.36}, {"member": "RuCp2", "note": "4f7/2 of surface Ir bonded to 9 Ir, and to C of the species; its own record has a doubt; its sort is unchecked against measurements", "r²SCAN": -0.31, "RPBE": -0.3, "PBEsol": -0.3}], "agreement": {"margin": 0.1, "all methods": {"on_each_member's_sign": {"agree": 3, "disagree": 0}, "on_each_pair's_order": {"agree": 0, "disagree": 0, "too_close_to_tell": 3}}, "RPBE against r²SCAN": {"on_each_member's_sign": {"agree": 3, "disagree": 0}, "on_each_pair's_order": {"agree": 0, "disagree": 0, "too_close_to_tell": 3}, "mean_difference": 0.0133, "mean_absolute_difference_as_percent_of_the_mean_size": 4.0, "mean_absolute_difference_in_changes_between_members_as_percent_of_their_mean_size": null}, "PBEsol against r²SCAN": {"on_each_member's_sign": {"agree": 3, "disagree": 0}, "on_each_pair's_order": {"agree": 0, "disagree": 0, "too_close_to_tell": 3}, "mean_difference": 0.0133, "mean_absolute_difference_as_percent_of_the_mean_size": 4.0, "mean_absolute_difference_in_changes_between_members_as_percent_of_their_mean_size": null}}}]}